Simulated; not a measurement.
{"formula": "BaCl2", "space_group": "Fm-3m", "property": "Seebeck coefficient against doping and temperature", "of": {"carriers": "electrons"}, "method": {"name": "Boltzmann equation at a constant relaxation time, on r²SCAN's bands with spin–orbit coupling and without rVV10", "program": "The DFT code and BoltzTraP2 26.3.1", "known_error": "In our only tests with gaps over 1 eV in r²SCAN, on three oxides and TiCoSb, whose gaps reach 2.2 eV, it fell short of all 14 measured coefficients, typically by a third."}, "notes": ["BoltzTraP2 interpolated the bands from 117 k-points that symmetry leaves distinct, and misses further points near the edges by about 2 meV.", "Each mass is that of one parabolic band with as many electrons and the same conductivity or Seebeck coefficient.", "While one sign of carrier conducts, the coefficient depends on how the relaxation time changes with energy, and not on its length. The second set of values has scattering in proportion to the density of states, which in doped crystals missed measurements by more, nearly always falling short, and sometimes had the wrong sign.", "Doping only moves the Fermi level in the static crystal's bands, which is crude at 10²¹ per cm³. Phonon drag and polarons are left out, and whether the crystal can be so doped or so heated isn't calculated.", "The remaining notes are on the crystal's structure and ground state.", "A real form can lie above another if it is made at high pressure or temperature. DFT can also misrank two forms, as r²SCAN puts rutile above anatase, and hcp Co above bcc.", "The gap of a halide in r²SCAN+rVV10 is typically 25 to 35% too narrow, by our tests."], "caution": "Some of these results are doubtful; see the notes after them.", "values": {"net_doping_per_cm3": [1e+18, 1e+19, 1e+20, 1e+21], "seebeck_coefficient_microvolt_per_K": {"300 K": [-585, -388, -199, -66], "600 K": [-681, -483, -289, -121], "900 K": [-740, -542, -345, -164]}, "seebeck_coefficient_with_scattering_by_density_of_states_microvolt_per_K": {"300 K": [-529, -332, -150, -26], "600 K": [-618, -420, -226, -60], "900 K": [-671, -473, -277, -96]}, "conductivity_over_relaxation_time_1e18_per_ohm_m_s": {"300 K": [0.027, 0.27, 2.7, 23], "600 K": [0.024, 0.24, 2.4, 21], "900 K": [0.021, 0.21, 2.0, 18]}, "fermi_level_above_the_conduction_band_bottom_eV": {"300 K": [-0.11, -0.05, 0.02, 0.16], "600 K": [-0.28, -0.16, -0.04, 0.13], "900 K": [-0.48, -0.3, -0.12, 0.1]}, "conductivity_mass_in_electron_masses": {"300 K": [1.0, 1.0, 1.1, 1.2], "600 K": [1.2, 1.2, 1.2, 1.4], "900 K": [1.4, 1.4, 1.4, 1.6]}, "seebeck_mass_in_electron_masses": {"300 K": [2.0, 2.0, 2.1, 2.3], "600 K": [2.1, 2.1, 2.2, 2.3], "900 K": [2.2, 2.2, 2.3, 2.3]}, "highest_power_factor_over_relaxation_time_1e10_W_per_m_K2_s": {"300 K": 12, "600 K": 31, "900 K": 48}, "doping_at_that_power_factor_per_cm3": {"300 K": 2e+20, "600 K": 7e+20, "900 K": 1e+21}, "seebeck_coefficient_at_that_power_factor_microvolt_per_K": {"300 K": -137, "600 K": -142, "900 K": -164}, "gap_of_these_bands_eV": 6.1}, "structure": {"cell": {"a": 7.291}, "sites": [["Ba", "4a", 0, 0, 0], ["Cl", "8c", 0.25, 0.25, 0.25]], "relaxed_in": "r²SCAN+rVV10", "starting_structure": "a measured one from the Crystallography Open Database"}, "ground_state": {"method": "r²SCAN+rVV10", "program": "dft", "energy_above_hull_meV_per_atom": 15, "magnetic_order": "none"}, "notes_on_the_results": {"notes": ["The bands have a gap of 6.10 eV, against a gap of 6.09 eV without spin–orbit coupling. Without spin–orbit coupling the ground state has a narrower gap, of 5.98 eV, but these bands' own was kept.", "Within 0.3 eV of their bottom, the conduction bands have minima at X (3 valleys) and at Γ (one valley, 0.14 eV higher). Valleys with a barrier of under 15 meV between them count as one.", "The highest power factor is sought among the dopings of 10¹⁷ to 10²¹ per cm³ that give the coefficient the carriers' own sign, and leave the Fermi level within 0.5 eV of the gap. At 900 K it is still rising at one of those limits.", "The remaining notes are on the crystal's structure and ground state.", "The crystal lies 15 meV per atom above another structure of this formula, a measured one (COD 1528836) in space group Pnma."]}, "run_times": {"this_property": ["r²SCAN single point, 2 runs (3 atoms): 5 s (5×5×5 k-mesh) and 5 s (7×7×7 k-mesh) on 4 vCPUs (AMD EPYC).", "r²SCAN single point with band energies, 2 runs (3 atoms, 5×5×5 k-mesh): 4 s (bands at 3 k-points) and 6 s (bands at 31 k-points) on 4 vCPUs (AMD EPYC).", "r²SCAN+SOC single point with band energies, 3 runs (3 atoms, 5×5×5 k-mesh): from 9 s (bands at 33 k-points) to 19 s (bands at 96 k-points) on 4 vCPUs (AMD EPYC), summing to 40 s.", "BoltzTraP2, band interpolation and Boltzmann transport (3 atoms, 8 bands, 117 irreducible k-points): 6 s on 4 vCPUs (AMD EPYC).", "BoltzTraP2, band interpolation and search for valleys (3 atoms, 8 bands, 117 irreducible k-points): 3 s on 4 vCPUs (AMD EPYC).", "Together these used 4.6 vCPU-minutes."]}}